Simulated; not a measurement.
{"material": "amorphous Zn₀.₉Y₀.₁O₁.₀₅ on InAlAs₂", "family": "amorphous insulators on silicon, germanium and other cubic channels", "design": {"channel": "InAlAs2", "host": "Zn", "guest": "Y", "share": 0.1, "nitrogen": 0}, "what": "one periodic stack of amorphous Zn₀.₉Y₀.₁O₁.₀₅ and InAlAs₂(001), with two interfaces", "formula": "Al24In24Y10Zn85As40O112", "method": "A stack is periodic, with two abrupt interfaces on InAlAs₂(001), and has no native oxide, interlayer, hydrogen or fixed charge. Both of the channel's faces end in Al and In. The insulator has just enough extra anions to take the electrons of the faces' cut bonds. The channel is an unstrained, ordered cell of eight atoms, and not a random alloy. The insulator was melted and quenched between the faces by the learned potential PET-MAD, with every mass set to 25 u, under restraints that keep the channel whole, its back bonds free of anions, the anions apart and the film unpolarised. Then r²SCAN relaxed it for up to about eight steps at one k-point, with the channel's inner planes held, and lined up the two sides by the potentials at their atoms. The insulator's edges are medians over 6 cells of the glass alone, which PET-MAD quenched and r²SCAN relaxed. They are from PBE0 with 1/ε∞ of exact exchange, in one snapshot of PET-MAD's zero-point and 300 K vibrations. The channel's edges are HSE06's at r²SCAN's lattice, with the valence edge raised as spin–orbit coupling raises r²SCAN's. The code is our DFT code, but for the channel's lattice and spin–orbit shift and the glass's ε∞, which are VASP's.", "check_against_measurements": {"summary": "This method failed its check, against internal photoemission from one group on 12 channels and photoemission from seven groups on silicon. Between channels, a change in the insulator's conduction edge over the channel's valence edge was 0.68 eV off (root mean square), where 0.5 was allowed and predicting no change gives 0.70. A change of insulator was 0.69 eV off for electrons, against 0.64, and 0.87 for holes, against 0.92. Without silica, both were about twice as far off as predicting no change. Against internal photoemission, the conduction edges of insulators other than silica lay 0.5 eV too low on silicon, on average, and 0.5 eV too high on germanium. Barriers for holes were 0.7 eV too high on average, and Al₂O₃'s and HfO₂'s on silicon 0.9 to 2.3 eV too high. Nine of the alloy channels weren't compared, SiGe among them. The channel's gap, which the barrier for electrons subtracts, is unchecked, as are the density, the permittivity and the bonds.", "properties": {}}, "caveats": ["The potential feels no long-range field, and it sets where the ions near the interface end up, and so the interface's dipole. Melting eight pairs again in r²SCAN moved their mean barriers by up to 0.7 eV, and the standard errors leave that out.", "A stack has a gap if r²SCAN gives it over 0.3 eV at its one k-point. The others are averaged in, and the mean is unsound if they are the majority.", "By our own rule, a cell is partly crystallised if its cations' strongest Bragg peak is over half a perfect crystal's. Glassy ones have 0.15 to 0.4 of it, and some lie between.", "The hybrid's gaps of these glasses can miss those of real films by about 2 eV either way. Silica's is 9.9 eV against a measured 8.9 (Afanas'ev and Stesmans, 2000)."], "this_stack": {"electron_barrier_ev": -0.959, "hole_barrier_ev": 2.81, "r2scan_gap_at_one_k_point_ev": 0.3}, "mean_of_all_stacks": {"electron_barrier_ev": -0.605, "hole_barrier_ev": 2.457, "percent_with_a_gap": 90.0}, "partly_crystallised": false, "strongest_bragg_peak_of_the_cations": 0.162, "mean_atom_of_the_channel_faces": {"bonds_to_insulator_anions": 2.188, "bonds_to_insulator_cations": 0.25, "bonds_along_the_face": 0.0, "share_with_under_four_bonds": 0.0}, "largest_force_left_ev_angstrom": 0.066, "quench_ps": 15.6, "structure_from_learned_potential": {"lattice_angstrom": [[11.771, 0.0, 0.0], [0.0, 11.771, 0.0], [0.0, 0.0, 36.879]], "sites_fractional": [["Al", 0.0151, 0.9217, 0.4108], ["In", 0.2689, 0.2853, 0.4016], ["Al", 0.9837, 0.4775, 0.4021], ["In", 0.2762, 0.7811, 0.4026], ["Al", 0.463, 0.0205, 0.4241], ["In", 0.7585, 0.2749, 0.3838], ["Al", 0.486, 0.4957, 0.4027], ["In", 0.7498, 0.7672, 0.3958], ["As", 0.1107, 0.3739, 0.3596], ["As", 0.3909, 0.13, 0.3661], ["As", 0.1227, 0.8719, 0.3567], ["As", 0.3917, 0.6354, 0.3612], ["As", 0.6004, 0.3921, 0.3567], ["As", 0.8875, 0.1164, 0.3594], ["As", 0.5983, 0.8842, 0.3618], ["As", 0.8924, 0.6291, 0.3626], ["Al", 0.9977, 0.2459, 0.32], ["In", 0.2575, 0.0106, 0.3209], ["Al", 0.002, 0.7493, 0.3191], ["In", 0.2516, 0.5055, 0.3217], ["Al", 0.4965, 0.2484, 0.3202], ["In", 0.7439, 0.9959, 0.3206], ["Al", 0.5055, 0.7542, 0.3198], ["In", 0.7556, 0.51, 0.3197], ["As", 0.1142, 0.125, 0.2793], ["As", 0.3858, 0.375, 0.2793], ["As", 0.1142, 0.625, 0.2793], ["As", 0.3858, 0.875, 0.2793], ["As", 0.6142, 0.125, 0.2793], ["As", 0.8858, 0.375, 0.2793], ["As", 0.6142, 0.625, 0.2793], ["As", 0.8858, 0.875, 0.2793], ["Al", 0.0, 0.0, 0.2394], ["In", 0.25, 0.25, 0.2394], ["Al", 0.0, 0.5, 0.2394], ["In", 0.25, 0.75, 0.2394], ["Al", 0.5, 0.0, 0.2394], ["In", 0.75, 0.25, 0.2394], ["Al", 0.5, 0.5, 0.2394], ["In", 0.75, 0.75, 0.2394], ["As", 0.1142, 0.375, 0.1995], ["As", 0.3858, 0.125, 0.1995], ["As", 0.1142, 0.875, 0.1995], ["As", 0.3858, 0.625, 0.1995], ["As", 0.6142, 0.375, 0.1995], ["As", 0.8858, 0.125, 0.1995], ["As", 0.6142, 0.875, 0.1995], ["As", 0.8858, 0.625, 0.1995], ["Al", 0.0, 0.25, 0.1596], ["In", 0.25, 0.0, 0.1596], ["Al", 0.0, 0.75, 0.1596], ["In", 0.25, 0.5, 0.1596], ["Al", 0.5, 0.25, 0.1596], ["In", 0.75, 0.0, 0.1596], ["Al", 0.5, 0.75, 0.1596], ["In", 0.75, 0.5, 0.1596], ["As", 0.1142, 0.125, 0.1197], ["As", 0.3858, 0.375, 0.1197], ["As", 0.1142, 0.625, 0.1197], ["As", 0.3858, 0.875, 0.1197], ["As", 0.6142, 0.125, 0.1197], ["As", 0.8858, 0.375, 0.1197], ["As", 0.6142, 0.625, 0.1197], ["As", 0.8858, 0.875, 0.1197], ["Al", 0.0025, 0.0011, 0.0773], ["In", 0.2507, 0.2492, 0.0797], ["Al", 0.9979, 0.5015, 0.0795], ["In", 0.2464, 0.7532, 0.0775], ["Al", 0.4998, 0.0012, 0.0796], ["In", 0.7523, 0.2481, 0.0768], ["Al", 0.5008, 0.4965, 0.0794], ["In", 0.7487, 0.7505, 0.0806], ["As", 0.1147, 0.376, 0.0403], ["As", 0.389, 0.1278, 0.0389], ["As", 0.1163, 0.8787, 0.0342], ["As", 0.3823, 0.6181, 0.0406], ["As", 0.6118, 0.3729, 0.037], ["As", 0.8927, 0.1272, 0.0349], ["As", 0.6141, 0.8768, 0.0406], ["As", 0.8824, 0.6262, 0.0404], ["Al", 0.0258, 0.2497, 0.9948], ["In", 0.2394, 0.0329, 0.9966], ["Al", 0.9879, 0.7504, 0.9966], ["In", 0.2691, 0.4725, 0.9998], ["Al", 0.4847, 0.2597, 0.995], ["In", 0.7807, 0.9637, 0.0017], ["Al", 0.5058, 0.7395, 0.0032], ["In", 0.7209, 0.5307, 0.0009], ["Zn", 0.9527, 0.6174, 0.8703], ["O", 0.1904, 0.7877, 0.6716], ["O", 0.5309, 0.1816, 0.9587], ["O", 0.0101, 0.0466, 0.436], ["O", 0.5989, 0.7624, 0.6777], ["O", 0.1624, 0.1011, 0.5729], ["O", 0.4539, 0.4257, 0.8175], ["Zn", 0.1158, 0.4907, 0.5561], ["O", 0.1367, 0.2704, 0.6394], ["Zn", 0.6737, 0.8864, 0.7443], ["Zn", 0.9873, 0.2235, 0.7247], ["Y", 0.1687, 0.0021, 0.797], ["Zn", 0.9228, 0.1237, 0.7929], ["Zn", 0.164, 0.3933, 0.7075], ["O", 0.6072, 0.6528, 0.9816], ["Zn", 0.8897, 0.1241, 0.8814], ["O", 0.8924, 0.1471, 0.5485], ["O", 0.5688, 0.4895, 0.6421], ["Zn", 0.0925, 0.4756, 0.79], ["O", 0.7066, 0.2242, 0.4382], ["O", 0.9704, 0.6553, 0.6861], ["O", 0.8166, 0.8517, 0.7235], ["Zn", 0.9207, 0.5164, 0.7172], ["Y", 0.5352, 0.6799, 0.9254], ["O", 0.2149, 0.4264, 0.7579], ["O", 0.1925, 0.7815, 0.9118], ["O", 0.0584, 0.5245, 0.4407], ["O", 0.7887, 0.2086, 0.9137], ["Zn", 0.4049, 0.7986, 0.7728], ["O", 0.6771, 0.3922, 0.7806], ["O", 0.0421, 0.5238, 0.9037], ["Zn", 0.2463, 0.2341, 0.563], ["Zn", 0.8652, 0.028, 0.6667], ["O", 0.81, 0.5994, 0.6259], ["Zn", 0.8067, 0.345, 0.4582], ["Zn", 0.8385, 0.3595, 0.7815], ["O", 0.1182, 0.15, 0.9767], ["O", 0.7929, 0.9916, 0.8633], ["Zn", 0.0336, 0.0768, 0.5376], ["O", 0.426, 0.2531, 0.6606], ["O", 0.7607, 0.5485, 0.7027], ["Zn", 0.4342, 0.5298, 0.8594], ["Zn", 0.3005, 0.1764, 0.4852], ["O", 0.5908, 0.0255, 0.732], ["O", 0.2353, 0.8461, 0.5107], ["Zn", 0.1342, 0.422, 0.4766], ["O", 0.3671, 0.2276, 0.53], ["Zn", 0.6223, 0.915, 0.6019], ["O", 0.2837, 0.5833, 0.8738], ["O", 0.5521, 0.0566, 0.893], ["Zn", 0.9592, 0.5257, 0.9541], ["O", 0.8729, 0.8816, 0.4202], ["O", 0.1467, 0.6521, 0.5587], ["Zn", 0.5332, 0.1426, 0.639], ["Zn", 0.1221, 0.0981, 0.9254], ["Zn", 0.1926, 0.9344, 0.5545], ["Y", 0.2895, 0.7561, 0.8545], ["O", 0.8882, 0.6325, 0.555], ["O", 0.1494, 0.0836, 0.4979], ["O", 0.9021, 0.2138, 0.8365], ["O", 0.3491, 0.679, 0.8027], ["O", 0.6509, 0.6159, 0.5292], ["O", 0.6792, 0.7768, 0.8991], ["Zn", 0.326, 0.8631, 0.9322], ["Zn", 0.2504, 0.8298, 0.7209], ["Zn", 0.372, 0.4611, 0.5415], ["O", 0.771, 0.474, 0.4878], ["O", 0.1762, 0.2167, 0.7156], ["O", 0.3847, 0.9257, 0.7026], ["Zn", 0.7411, 0.678, 0.571], ["O", 0.2396, 0.4818, 0.6706], ["Zn", 0.4232, 0.1302, 0.9195], ["Zn", 0.0997, 0.6776, 0.4551], ["O", 0.9975, 0.3777, 0.7006], ["Zn", 0.4081, 0.0422, 0.7379], ["Zn", 0.5547, 0.3874, 0.6023], ["Zn", 0.7354, 0.4767, 0.6528], ["Zn", 0.6556, 0.0643, 0.848], ["Y", 0.8195, 0.067, 0.4435], ["Zn", 0.4887, 0.3902, 0.6827], ["O", 0.3889, 0.2728, 0.8906], ["O", 0.8182, 0.3307, 0.6444], ["O", 0.6109, 0.7528, 0.5926], ["O", 0.3492, 0.9498, 0.7803], ["Zn", 0.8639, 0.8078, 0.4713], ["Zn", 0.2464, 0.2419, 0.7661], ["Zn", 0.1014, 0.1137, 0.6214], ["Zn", 0.2518, 0.6705, 0.5151], ["O", 0.8492, 0.2187, 0.7563], ["Zn", 0.5829, 0.1585, 0.4683], ["O", 0.5634, 0.7697, 0.7579], ["O", 0.4244, 0.1338, 0.4539], ["O", 0.1669, 0.3721, 0.8325], ["Zn", 0.9079, 0.9469, 0.5958], ["O", 0.9, 0.8642, 0.6464], ["Zn", 0.5231, 0.2282, 0.5446], ["Zn", 0.111, 0.3711, 0.9237], ["Zn", 0.9064, 0.5578, 0.5043], ["O", 0.2769, 0.6856, 0.456], ["Zn", 0.1679, 0.628, 0.9282], ["O", 0.1078, 0.8357, 0.438], ["O", 0.5256, 0.4026, 0.5514], ["O", 0.2294, 0.4759, 0.944], ["Zn", 0.4514, 0.2679, 0.8374], ["O", 0.4286, 0.7841, 0.9658], ["Zn", 0.0135, 0.7454, 0.5443], ["Zn", 0.2914, 0.7025, 0.5875], ["O", 0.9079, 0.2216, 0.4767], ["Zn", 0.2039, 0.4171, 0.6246], ["O", 0.0522, 0.5966, 0.824], ["Y", 0.7896, 0.7309, 0.6778], ["Zn", 0.0599, 0.1799, 0.4609], ["Zn", 0.5362, 0.6651, 0.6324], ["O", 0.5269, 0.5534, 0.4446], ["Zn", 0.9777, 0.5782, 0.6424], ["O", 0.7263, 0.9893, 0.9501], ["Zn", 0.1516, 0.9388, 0.4753], ["O", 0.1196, 0.235, 0.8948], ["Zn", 0.6141, 0.7692, 0.8092], ["O", 0.3183, 0.1441, 0.8263], ["O", 0.9959, 0.0079, 0.9068], ["Zn", 0.1502, 0.5097, 0.8596], ["O", 0.054, 0.6467, 0.9705], ["Zn", 0.2489, 0.2409, 0.8628], ["Zn", 0.5085, 0.6793, 0.7138], ["O", 0.796, 0.3673, 0.5626], ["O", 0.9301, 0.4917, 0.77], ["O", 0.0156, 0.9067, 0.5579], ["O", 0.3769, 0.6987, 0.6358], ["Zn", 0.0483, 0.2685, 0.8346], ["O", 0.7883, 0.9483, 0.4901], ["O", 0.5104, 0.9771, 0.6354], ["Zn", 0.358, 0.5367, 0.4583], ["O", 0.0257, 0.4668, 0.6105], ["O", 0.7839, 0.7522, 0.811], ["O", 0.9762, 0.7064, 0.4913], ["Zn", 0.6568, 0.4658, 0.7329], ["Zn", 0.3853, 0.4023, 0.9265], ["O", 0.2124, 0.0498, 0.6569], ["Zn", 0.5602, 0.8947, 0.882], ["O", 0.1, 0.1773, 0.7877], ["Y", 0.3255, 0.9013, 0.6433], ["O", 0.266, 0.4962, 0.5008], ["O", 0.5684, 0.1635, 0.817], ["O", 0.2745, 0.8634, 0.5908], ["O", 0.5761, 0.6276, 0.8384], ["Zn", 0.2823, 0.6375, 0.6748], ["Zn", 0.655, 0.6001, 0.4736], ["O", 0.7183, 0.7392, 0.4531], ["O", 0.5921, 0.2269, 0.5979], ["Zn", 0.884, 0.6152, 0.804], ["O", 0.4894, 0.5142, 0.9087], ["O", 0.939, 0.0952, 0.6229], ["Zn", 0.1339, 0.049, 0.7031], ["O", 0.3828, 0.6323, 0.5496], ["O", 0.4083, 0.1986, 0.7533], ["O", 0.8692, 0.3911, 0.4117], ["Zn", 0.038, 0.8049, 0.6645], ["Zn", 0.9063, 0.2973, 0.5248], ["Zn", 0.6771, 0.4498, 0.5332], ["Zn", 0.6588, 0.1234, 0.9312], ["O", 0.6403, 0.1588, 0.5171], ["O", 0.9658, 0.0637, 0.7071], ["O", 0.9605, 0.9651, 0.7944], ["O", 0.7173, 0.1023, 0.6553], ["O", 0.8003, 0.4897, 0.9517], ["Y", 0.5938, 0.2046, 0.7584], ["O", 0.6064, 0.0044, 0.4403], ["O", 0.1915, 0.2771, 0.4553], ["Zn", 0.5216, 0.7117, 0.5401], ["Y", 0.8348, 0.8863, 0.9166], ["O", 0.2886, 0.0271, 0.9393], ["Zn", 0.6237, 0.4908, 0.8167], ["O", 0.6254, 0.315, 0.7092], ["Zn", 0.9497, 0.9308, 0.7422], ["Zn", 0.7293, 0.2407, 0.6797], ["O", 0.2454, 0.3973, 0.5749], ["O", 0.1725, 0.8974, 0.8434], ["O", 0.9371, 0.7829, 0.8752], ["O", 0.7478, 0.9927, 0.5816], ["O", 0.3692, 0.906, 0.432], ["Y", 0.7854, 0.1901, 0.598], ["O", 0.4967, 0.5106, 0.724], ["O", 0.4272, 0.8032, 0.8915], ["Zn", 0.271, 0.2097, 0.6692], ["Zn", 0.727, 0.673, 0.8618], ["Zn", 0.633, 0.8767, 0.4734], ["Zn", 0.8219, 0.3414, 0.9354], ["O", 0.9847, 0.3455, 0.9605], ["O", 0.5593, 0.9167, 0.8281], ["Zn", 0.8781, 0.4914, 0.5836], ["Zn", 0.5489, 0.9305, 0.6861], ["O", 0.3396, 0.6861, 0.7257], ["Zn", 0.4411, 0.0329, 0.8177], ["O", 0.8154, 0.5453, 0.8485], ["Zn", 0.0772, 0.8751, 0.8854], ["O", 0.5135, 0.8284, 0.5043], ["O", 0.0167, 0.428, 0.5185], ["Zn", 0.3735, 0.8342, 0.4798], ["Zn", 0.8728, 0.878, 0.8308], ["O", 0.3901, 0.3593, 0.9788], ["O", 0.1318, 0.9267, 0.74], ["Zn", 0.7569, 0.0488, 0.53], ["Y", 0.3673, 0.5286, 0.7698], ["O", 0.8898, 0.8384, 0.9754], ["Zn", 0.9856, 0.3323, 0.648], ["O", 0.3663, 0.4226, 0.4185]]}, "structure_after_r2scan": {"lattice_angstrom": [[11.771, 0.0, 0.0], [0.0, 11.771, 0.0], [0.0, 0.0, 36.879]], "sites_fractional": [["Al", 0.0203, 0.9176, 0.4124], ["In", 0.2721, 0.2838, 0.402], ["Al", 0.9874, 0.4751, 0.403], ["In", 0.2818, 0.7759, 0.4024], ["Al", 0.4685, 0.0141, 0.4249], ["In", 0.7615, 0.2711, 0.3855], ["Al", 0.4914, 0.4921, 0.4029], ["In", 0.7547, 0.7661, 0.3966], ["As", 0.1133, 0.3715, 0.3603], ["As", 0.3931, 0.1285, 0.367], ["As", 0.1264, 0.8675, 0.3578], ["As", 0.396, 0.6321, 0.3613], ["As", 0.6044, 0.3871, 0.3573], ["As", 0.8911, 0.1157, 0.3601], ["As", 0.6012, 0.8811, 0.3624], ["As", 0.8948, 0.6273, 0.3631], ["Al", 0.9977, 0.2458, 0.3202], ["In", 0.2577, 0.0103, 0.3217], ["Al", 0.0027, 0.7492, 0.3195], ["In", 0.252, 0.5049, 0.322], ["Al", 0.497, 0.2474, 0.3203], ["In", 0.7455, 0.9972, 0.3214], ["Al", 0.507, 0.7543, 0.3197], ["In", 0.7557, 0.509, 0.3202], ["As", 0.1142, 0.125, 0.2793], ["As", 0.3858, 0.375, 0.2793], ["As", 0.1142, 0.625, 0.2793], ["As", 0.3858, 0.875, 0.2793], ["As", 0.6142, 0.125, 0.2793], ["As", 0.8858, 0.375, 0.2793], ["As", 0.6142, 0.625, 0.2793], ["As", 0.8858, 0.875, 0.2793], ["Al", 0.0, 0.0, 0.2394], ["In", 0.25, 0.25, 0.2394], ["Al", 0.0, 0.5, 0.2394], ["In", 0.25, 0.75, 0.2394], ["Al", 0.5, 0.0, 0.2394], ["In", 0.75, 0.25, 0.2394], ["Al", 0.5, 0.5, 0.2394], ["In", 0.75, 0.75, 0.2394], ["As", 0.1142, 0.375, 0.1995], ["As", 0.3858, 0.125, 0.1995], ["As", 0.1142, 0.875, 0.1995], ["As", 0.3858, 0.625, 0.1995], ["As", 0.6142, 0.375, 0.1995], ["As", 0.8858, 0.125, 0.1995], ["As", 0.6142, 0.875, 0.1995], ["As", 0.8858, 0.625, 0.1995], ["Al", 0.0, 0.25, 0.1596], ["In", 0.25, 0.0, 0.1596], ["Al", 0.0, 0.75, 0.1596], ["In", 0.25, 0.5, 0.1596], ["Al", 0.5, 0.25, 0.1596], ["In", 0.75, 0.0, 0.1596], ["Al", 0.5, 0.75, 0.1596], ["In", 0.75, 0.5, 0.1596], ["As", 0.1142, 0.125, 0.1197], ["As", 0.3858, 0.375, 0.1197], ["As", 0.1142, 0.625, 0.1197], ["As", 0.3858, 0.875, 0.1197], ["As", 0.6142, 0.125, 0.1197], ["As", 0.8858, 0.375, 0.1197], ["As", 0.6142, 0.625, 0.1197], ["As", 0.8858, 0.875, 0.1197], ["Al", 0.0034, 0.0006, 0.0773], ["In", 0.251, 0.2488, 0.0798], ["Al", 0.9982, 0.5009, 0.0793], ["In", 0.2471, 0.7523, 0.0781], ["Al", 0.5007, 0.0002, 0.0794], ["In", 0.7527, 0.2478, 0.0775], ["Al", 0.5008, 0.4961, 0.0792], ["In", 0.7481, 0.751, 0.0806], ["As", 0.1134, 0.3737, 0.0394], ["As", 0.3895, 0.1271, 0.0383], ["As", 0.1174, 0.877, 0.0336], ["As", 0.3808, 0.6169, 0.0399], ["As", 0.6125, 0.3713, 0.0365], ["As", 0.8937, 0.1276, 0.0347], ["As", 0.6139, 0.8758, 0.0394], ["As", 0.8829, 0.6264, 0.0399], ["Al", 0.0259, 0.2463, 0.994], ["In", 0.2388, 0.0325, 0.9962], ["Al", 0.9889, 0.7493, 0.9962], ["In", 0.2679, 0.47, 0.9992], ["Al", 0.484, 0.2592, 0.9949], ["In", 0.7824, 0.9634, 0.0017], ["Al", 0.5052, 0.7366, 0.0028], ["In", 0.7215, 0.5299, 0.0009], ["Zn", 0.9537, 0.6131, 0.8707], ["O", 0.2023, 0.7775, 0.6737], ["O", 0.5288, 0.1831, 0.9576], ["O", 0.0149, 0.0446, 0.4364], ["O", 0.6135, 0.7469, 0.6795], ["O", 0.1754, 0.0907, 0.5753], ["O", 0.466, 0.4301, 0.8194], ["Zn", 0.1233, 0.4805, 0.5597], ["O", 0.1519, 0.2577, 0.6443], ["Zn", 0.6924, 0.8741, 0.7472], ["Zn", 0.9858, 0.2115, 0.7383], ["Y", 0.1678, 0.0056, 0.7962], ["Zn", 0.9068, 0.1054, 0.7989], ["Zn", 0.1776, 0.3731, 0.7111], ["O", 0.6073, 0.6508, 0.9808], ["Zn", 0.8857, 0.1264, 0.8822], ["O", 0.9032, 0.1391, 0.5508], ["O", 0.5842, 0.4777, 0.644], ["Zn", 0.0985, 0.4652, 0.7904], ["O", 0.7143, 0.2177, 0.4397], ["O", 0.9857, 0.6398, 0.6905], ["O", 0.8326, 0.8385, 0.7253], ["Zn", 0.9296, 0.4937, 0.7217], ["Y", 0.5389, 0.6788, 0.9252], ["O", 0.2319, 0.4184, 0.7605], ["O", 0.192, 0.779, 0.9108], ["O", 0.0643, 0.5193, 0.4418], ["O", 0.7828, 0.2134, 0.9116], ["Zn", 0.4195, 0.8063, 0.7753], ["O", 0.6884, 0.3899, 0.786], ["O", 0.0418, 0.519, 0.903], ["Zn", 0.258, 0.2238, 0.5648], ["Zn", 0.8807, 0.0187, 0.6694], ["O", 0.8275, 0.5862, 0.6306], ["Zn", 0.8165, 0.3388, 0.4596], ["Zn", 0.8431, 0.3373, 0.7953], ["O", 0.1196, 0.1489, 0.9747], ["O", 0.7997, 0.9941, 0.8604], ["Zn", 0.0445, 0.0672, 0.5406], ["O", 0.4467, 0.2464, 0.6614], ["O", 0.7745, 0.5354, 0.7064], ["Zn", 0.4399, 0.5384, 0.8593], ["Zn", 0.309, 0.1729, 0.4863], ["O", 0.6111, 0.011, 0.733], ["O", 0.2424, 0.8347, 0.5128], ["Zn", 0.1417, 0.4173, 0.478], ["O", 0.3774, 0.223, 0.5313], ["Zn", 0.6362, 0.9041, 0.605], ["O", 0.2858, 0.5839, 0.8715], ["O", 0.5517, 0.0542, 0.893], ["Zn", 0.9621, 0.5213, 0.9557], ["O", 0.8775, 0.8786, 0.4215], ["O", 0.1561, 0.6422, 0.5621], ["Zn", 0.5556, 0.1308, 0.6423], ["Zn", 0.125, 0.0976, 0.9238], ["Zn", 0.2057, 0.9223, 0.5575], ["Y", 0.2898, 0.7579, 0.8539], ["O", 0.896, 0.6238, 0.5577], ["O", 0.156, 0.0745, 0.4998], ["O", 0.8924, 0.2275, 0.8362], ["O", 0.359, 0.6837, 0.8031], ["O", 0.6579, 0.6084, 0.53], ["O", 0.6818, 0.7818, 0.8993], ["Zn", 0.3258, 0.8593, 0.9324], ["Zn", 0.261, 0.8207, 0.7232], ["Zn", 0.3812, 0.4496, 0.5433], ["O", 0.7796, 0.4663, 0.49], ["O", 0.2155, 0.2037, 0.7201], ["O", 0.4006, 0.911, 0.7049], ["Zn", 0.7487, 0.6719, 0.5707], ["O", 0.2362, 0.4731, 0.6732], ["Zn", 0.4214, 0.1258, 0.9199], ["Zn", 0.1068, 0.6721, 0.4565], ["O", 0.0082, 0.3521, 0.7076], ["Zn", 0.4275, 0.0356, 0.7366], ["Zn", 0.5654, 0.3728, 0.6052], ["Zn", 0.7486, 0.4644, 0.6567], ["Zn", 0.655, 0.0576, 0.8488], ["Y", 0.8268, 0.0621, 0.446], ["Zn", 0.5095, 0.3789, 0.6864], ["O", 0.3927, 0.2697, 0.8884], ["O", 0.8356, 0.3195, 0.6475], ["O", 0.6226, 0.7425, 0.5945], ["O", 0.3533, 0.9534, 0.7802], ["Zn", 0.8721, 0.7998, 0.4725], ["Zn", 0.287, 0.239, 0.7684], ["Zn", 0.1178, 0.1031, 0.6245], ["Zn", 0.2603, 0.6606, 0.5181], ["O", 0.8264, 0.1987, 0.7619], ["Zn", 0.59, 0.1497, 0.4696], ["O", 0.5729, 0.7636, 0.759], ["O", 0.4315, 0.128, 0.4549], ["O", 0.1627, 0.3714, 0.8322], ["Zn", 0.9212, 0.9363, 0.5991], ["O", 0.9136, 0.8537, 0.6499], ["Zn", 0.5349, 0.2187, 0.5465], ["Zn", 0.1112, 0.3659, 0.9222], ["Zn", 0.9152, 0.5493, 0.5069], ["O", 0.2835, 0.6806, 0.4566], ["Zn", 0.1673, 0.626, 0.9284], ["O", 0.1104, 0.831, 0.4401], ["O", 0.5362, 0.3929, 0.554], ["O", 0.2296, 0.4724, 0.9422], ["Zn", 0.4817, 0.2844, 0.843], ["O", 0.4295, 0.7805, 0.9647], ["Zn", 0.0231, 0.7356, 0.5467], ["Zn", 0.3039, 0.6909, 0.5907], ["O", 0.9173, 0.2172, 0.4788], ["Zn", 0.2121, 0.4048, 0.6272], ["O", 0.0521, 0.5952, 0.8236], ["Y", 0.8043, 0.7148, 0.6807], ["Zn", 0.069, 0.1727, 0.4628], ["Zn", 0.5486, 0.6527, 0.6344], ["O", 0.5338, 0.5471, 0.4453], ["Zn", 0.9952, 0.5624, 0.6471], ["O", 0.7343, 0.9953, 0.9495], ["Zn", 0.1568, 0.928, 0.4783], ["O", 0.1237, 0.2315, 0.8909], ["Zn", 0.6163, 0.7677, 0.8111], ["O", 0.2986, 0.1531, 0.8166], ["O", 0.9964, 0.0096, 0.9047], ["Zn", 0.1514, 0.5096, 0.8596], ["O", 0.0553, 0.6452, 0.9698], ["Zn", 0.2572, 0.2481, 0.8586], ["Zn", 0.5183, 0.6709, 0.7159], ["O", 0.8067, 0.3604, 0.5655], ["O", 0.9344, 0.4683, 0.7744], ["O", 0.028, 0.8969, 0.5607], ["O", 0.3884, 0.6844, 0.6385], ["Zn", 0.0497, 0.2587, 0.8349], ["O", 0.7958, 0.9401, 0.4919], ["O", 0.5254, 0.9658, 0.6388], ["Zn", 0.3651, 0.5321, 0.4591], ["O", 0.0369, 0.4533, 0.6136], ["O", 0.7877, 0.7441, 0.8107], ["O", 0.984, 0.6985, 0.4936], ["Zn", 0.67, 0.4574, 0.7382], ["Zn", 0.3873, 0.4025, 0.9265], ["O", 0.2283, 0.0393, 0.66], ["Zn", 0.5559, 0.8935, 0.8811], ["O", 0.0688, 0.1718, 0.7856], ["Y", 0.3388, 0.8897, 0.646], ["O", 0.2756, 0.4905, 0.5021], ["O", 0.5698, 0.1658, 0.8195], ["O", 0.2961, 0.854, 0.5923], ["O", 0.5815, 0.6311, 0.841], ["Zn", 0.2907, 0.6249, 0.6776], ["Zn", 0.6634, 0.5921, 0.4743], ["O", 0.727, 0.7319, 0.454], ["O", 0.6072, 0.2141, 0.5994], ["Zn", 0.8885, 0.6043, 0.8042], ["O", 0.492, 0.5125, 0.9085], ["O", 0.9546, 0.0849, 0.6255], ["Zn", 0.1444, 0.0518, 0.7059], ["O", 0.3921, 0.621, 0.5519], ["O", 0.4422, 0.1873, 0.7531], ["O", 0.8721, 0.3888, 0.4126], ["Zn", 0.0485, 0.7914, 0.6696], ["Zn", 0.9144, 0.2906, 0.527], ["Zn", 0.6867, 0.4425, 0.5356], ["Zn", 0.6573, 0.1246, 0.9315], ["O", 0.6485, 0.1457, 0.5184], ["O", 0.9763, 0.0635, 0.7104], ["O", 0.963, 0.9542, 0.7954], ["O", 0.7327, 0.0952, 0.6577], ["O", 0.8027, 0.4901, 0.9514], ["Y", 0.6272, 0.1941, 0.7605], ["O", 0.6117, 0.9965, 0.4416], ["O", 0.1989, 0.272, 0.4568], ["Zn", 0.5279, 0.7031, 0.541], ["Y", 0.8378, 0.887, 0.9174], ["O", 0.2885, 0.0253, 0.9377], ["Zn", 0.6477, 0.4944, 0.8225], ["O", 0.6459, 0.3076, 0.7119], ["Zn", 0.9622, 0.9227, 0.743], ["Zn", 0.7527, 0.2302, 0.684], ["O", 0.2549, 0.3864, 0.5774], ["O", 0.1742, 0.9009, 0.8427], ["O", 0.9373, 0.7785, 0.8755], ["O", 0.7613, 0.9825, 0.5843], ["O", 0.3733, 0.9002, 0.4325], ["Y", 0.7995, 0.1814, 0.6008], ["O", 0.5104, 0.5019, 0.7263], ["O", 0.4276, 0.7997, 0.891], ["Zn", 0.2954, 0.1969, 0.672], ["Zn", 0.7345, 0.6785, 0.8631], ["Zn", 0.6401, 0.8685, 0.4745], ["Zn", 0.8218, 0.3425, 0.9348], ["O", 0.9853, 0.3413, 0.9586], ["O", 0.5601, 0.9191, 0.8268], ["Zn", 0.8862, 0.4847, 0.5881], ["Zn", 0.5652, 0.9142, 0.6887], ["O", 0.3496, 0.6758, 0.7269], ["Zn", 0.4423, 0.0519, 0.8126], ["O", 0.8096, 0.5403, 0.8488], ["Zn", 0.0787, 0.875, 0.8847], ["O", 0.5186, 0.8165, 0.5042], ["O", 0.0272, 0.421, 0.5207], ["Zn", 0.3781, 0.8213, 0.4796], ["Zn", 0.8782, 0.8678, 0.8313], ["O", 0.3883, 0.3569, 0.9779], ["O", 0.1402, 0.9199, 0.7404], ["Zn", 0.7671, 0.0386, 0.5327], ["Y", 0.3797, 0.5287, 0.7715], ["O", 0.8914, 0.8376, 0.9744], ["Zn", 0.0005, 0.3145, 0.6542], ["O", 0.3704, 0.4207, 0.4187]]}, "definitions": "The barrier for holes is the channel's valence edge less the insulator's, and that for electrons is the insulator's conduction edge less the channel's. By our own rule, the glass's valence edge passes over one filled level for every 20 anions, which in oxides usually puts it 0.2 to 0.7 eV under the highest, and with nitrogen can put it further. Its conduction edge passes over up to as many empty levels that are spread over fewer than ten atoms.", "run_times": ["r²SCAN and HSE06 on the channel's crystal in our DFT code (8 atoms): 322 s on 16 vCPUs (Intel Xeon).", "melt, quench and vibrations of the glass with PET-MAD, 6 runs (131 atoms): 2,338 to 2,551 s each on 4 vCPUs (AMD EPYC).", "r²SCAN relaxation of the glass in our DFT code, 6 runs (131 atoms): 335 to 768 s each on 16 vCPUs (Intel Xeon).", "levels of the glass in our DFT code, once with HSE06 and twice with dielectric-dependent PBE0, 6 runs (131 atoms): 613 to 1,417 s each on 16 vCPUs (AMD EPYC, Intel Xeon).", "melt and quench of the insulator on the channel with PET-MAD, 10 runs (295 atoms): 610 to 1,778 s each on 16 vCPUs (AMD EPYC, Intel Xeon).", "r²SCAN relaxation of the stack in our DFT code, 10 runs (295 atoms): 332 to 806 s each on 16 vCPUs (AMD EPYC, Intel Xeon)."]}